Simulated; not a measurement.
{"material": "amorphous Ge₉Se₈₁S₁₀", "nominal_atomic_percent": {"Ge": 9.0, "S": 10.0, "Se": 81.0}, "how_its_cells_were_made": "A learned potential (a NEP) cooled 6 melts of about 100 atoms (starting temperature 1200 K) at 0.7 K/ps, under 0.3 GPa, and another, PET-MAD, annealed them. VASP, in r²SCAN+rVV10 without spin, then relaxed each glass's atoms and volume at 0 K. The melts were cooled under a load, which was chosen to bring six trial glasses near their measured densities. So fast a quench leaves more disorder than a real glass has, and the composition may really crystallise or unmix.", "cells": 6, "density": {"method": "The volume that VASP's r²SCAN+rVV10 gave after the learned potential's quench.", "known_error": "It was about 4% under the measured density in 32 chalcogenide glasses and films.", "g_per_cm3": 4.02}, "thermal_conductivity": {"method": "Calculated by the harmonic theory of Allen and Feldman, in r²SCAN+rVV10 without spin, by our plane-wave PAW DFT code. That relaxed each cell's atoms again at its volume, to 0.003 eV/Å, and found its force constants by perturbation theory, at 300 eV and Γ. They were interpolated to 4×4×4 wavevectors, with the long-ranged forces of the Born charges. A mode's diffusivity sums its couplings to the others by the heat flux, and we gave that sum's delta function a Gaussian's standard deviation of 0.37 to 0.39 meV, which is four spacings of the lower half of the modes. The modes have Bose–Einstein statistics, and the structure is frozen at every temperature. Anharmonicity, the long free paths of sound waves, any electrons' heat and a film's interfaces are left out.", "known_error": "It usually reads low, and it failed its check on changes. For about 35 chalcogenide glasses and films at room temperature, it gave a median of about 0.75 of the measured value, and 0.6 to 1.15 for eight in ten. Most bulk selenides read about 0.7, as did Ge₂Sb₂Te₅, the best-measured film, while one laboratory's films and two Te-rich glasses mostly read high. It followed the changes among bulk Ge–Ga–Se glasses, but among like tellurides it did worse than assuming none. Other temperatures are unchecked, and many such glasses soften or crystallise below 600 K.", "numerical_tests": "In tests on about ten chalcogenide cells, another k-point moved the value at 300 K by up to 4%, and the recommended 500 eV by about 1% at most. Leaving out the Born charges' forces lowered it by 2 to 6%. VASP's force constants, with our own sum, gave 7% more in one cell. Twice the atoms moved GeSe₂'s by −1 ± 3%.", "cautions": ["Some of these results are doubtful; see the notes after them."], "at_300_k_w_per_m_k": 0.128, "its_standard_error_over_the_cells": 0.003, "by_cell_at_300_k_w_per_m_k": {"1": 0.126, "2": 0.121, "3": 0.124, "4": 0.125, "5": 0.131, "6": 0.142}, "thermal_diffusivity_at_300_k_mm2_per_s": 0.1, "by_temperature_w_per_m_k": {"100 K": 0.119, "150 K": 0.124, "200 K": 0.127, "250 K": 0.128, "300 K": 0.128, "400 K": 0.129, "500 K": 0.129, "600 K": 0.129}, "notes_on_the_results": {"cautions": ["In cells 5 and 6, some interpolated modes away from Γ are imaginary, and are left out."]}}, "minimum_thermal_conductivity": {"method": "Cahill and Pohl's formula, for comparison, with the speeds of sound from Voigt's averages of VASP's r²SCAN+rVV10 elastic constants. For those a learned potential proposed how the ions follow a strain.", "known_error": "It reads high. For about 35 chalcogenides, the value at 300 K was a median 1.3 times the measured one, and 1.1 to 2.1 for eight in ten. Such cells' Young's moduli average about 14% under the measured ones, so the speeds are probably a little low.", "longitudinal_and_transverse_speeds_km_per_s": [2.02, 1.05], "at_300_k_w_per_m_k": 0.23, "at_high_temperature_w_per_m_k": 0.23}, "thermodynamics": {"method": "Our harmonic sums over the same r²SCAN+rVV10 modes of our DFT code, at constant volume.", "known_error": "They weren't checked against measurements. They leave out anharmonicity, expansion, the glass transition and the configurational entropy.", "heat_capacity_j_per_g_k": {"100 K": 0.233, "150 K": 0.276, "200 K": 0.299, "250 K": 0.312, "300 K": 0.319, "400 K": 0.327, "500 K": 0.331, "600 K": 0.333}, "vibrational_entropy_at_300_k_j_per_k_and_mole_of_atoms": 42.3, "zero_point_energy_mev_per_atom": 27.2}, "vibrations": {"method": "Our sums over the same harmonic r²SCAN+rVV10 modes and Allen–Feldman diffusivities of our DFT code, with the cells pooled. A participation ratio is 1 where all atoms share a mode's energy equally.", "known_error": "They weren't checked against measurements. In four cells of various glasses, VASP's wavenumbers agreed within about 5 cm⁻¹ (root mean square). So small a cell describes the lowest band poorly, and overstates a localised mode's participation ratio.", "columns": ["per cent of the modes", "their mean diffusivity in mm²/s", "per cent of the conductivity at 300 K", "their mean participation ratio at Γ", "per cent of the infrared intensity at Γ, by the Born charges of every cell"], "by_wavenumber_per_cm": {"0 to 50": [20.5, 0.257, 55.7, 0.45, 1.8], "50 to 100": [23.5, 0.126, 31.2, 0.42, 6.8], "100 to 150": [16.7, 0.055, 9.4, 0.27, 8.9], "150 to 200": [5.0, 0.006, 0.3, 0.07, 5.0], "200 to 250": [12.0, 0.013, 1.5, 0.1, 18.0], "250 to 300": [15.0, 0.012, 1.7, 0.1, 32.3], "300 to 350": [3.4, 0.003, 0.1, 0.03, 11.6], "350 to 400": [3.4, 0.003, 0.1, 0.03, 13.4], "400 to 450": [0.6, 0.001, 0.0, 0.02, 1.9], "450 to 500": [0.1, 0.0, 0.0, 0.02, 0.3]}}, "dielectric_response": {"method": "Perturbation theory in r²SCAN+rVV10 by our DFT code, on one shifted k-point, with the ions' part from the harmonic modes at Γ. One soft mode can dominate that part in a cell, so these are medians over every cell.", "known_error": "These weren't checked against measurements, and defect levels in a quenched cell's gap can inflate them. In 99 chalcogenide cells the electronic constant was a median 6% above that of a method in VASP, and the static one 9%.", "electronic_dielectric_constant": 6.81, "static_dielectric_constant": 8.55, "mean_born_charges_e": {"Ge": 2.4, "S": -0.75, "Se": -0.18}}, "run_times": ["r²SCAN+rVV10 relaxation, perturbation theory with a field and Allen–Feldman sums in our DFT code, 6 runs (100 atoms): 1,001 to 1,339 s each on 16 vCPUs (AMD EPYC)."]}